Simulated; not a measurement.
{"series": "Ions by the loss of Me from SiMe₄₋ₙ(OMe)ₙ, in the gas", "what_changes": "the number of Me ligands that OMe replaces, n", "about": "These values are gathered from the members' own records, and the series may have further members that aren't given here. A pair of members is compared in the methods that have both. The methods disagree on it if two put it in opposite orders, each by more than any stated margin, and it's otherwise too close to tell if one is within that margin. Signs are counted likewise. A percentage is null where the mean size is within the margin. Agreement between methods doesn't show that they're right.", "quantities": [{"quantity": "the threshold at 0 K of dissociative attachment, with the electron on what is lost, in eV", "methods_and_checks": ["A threshold is the least energy that an electron has to bring for the parts at rest, with no barrier or resonance calculated, and a negative one means that the step gives out energy. Single points in PySCF, in a triple-zeta basis with diffuse functions (quadruple zeta for CCSD(T)), on ωB97X-D3(BJ) structures, with a shared spin–orbit shift and, unless the value is vertical, zero-point energy. A member may never have been made. Each ion has the lowest form that any start reached. Other isomers weren't searched for, and may lie lower. Thresholds of attachment aren't checked against measurements."], "members": [{"member": "e⁻ + SiMe4 → SiMe3 + CH3⁻", "ωB97M-V": 3.97, "PBE0-D3(BJ)": 3.86, "r²SCAN-D4": 3.75, "B2GP-PLYP-D3(BJ)": 3.9, "CCSD(T)": 3.88}, {"member": "e⁻ + SiMe3(OMe) → SiMe2(OMe) + CH3⁻", "ωB97M-V": 4.01, "PBE0-D3(BJ)": 3.9, "r²SCAN-D4": 3.78, "B2GP-PLYP-D3(BJ)": 3.94, "CCSD(T)": 3.93}, {"member": "e⁻ + SiMe2(OMe)2 → SiMe(OMe)2 + CH3⁻", "ωB97M-V": 4.11, "PBE0-D3(BJ)": 3.99, "r²SCAN-D4": 3.88, "B2GP-PLYP-D3(BJ)": 4.03, "CCSD(T)": 4.03}, {"member": "e⁻ + SiMe(OMe)3 → Si(OMe)3 + CH3⁻", "ωB97M-V": 4.18, "PBE0-D3(BJ)": 4.07, "r²SCAN-D4": 3.93, "B2GP-PLYP-D3(BJ)": 4.1, "CCSD(T)": 4.1}], "agreement": {"margin": 0.05, "all methods": {"on_each_member's_sign": {"agree": 4, "disagree": 0}, "on_each_pair's_order": {"agree": 4, "disagree": 0, "too_close_to_tell": 2}}, "PBE0-D3(BJ) against ωB97M-V": {"on_each_member's_sign": {"agree": 4, "disagree": 0}, "on_each_pair's_order": {"agree": 5, "disagree": 0, "too_close_to_tell": 1}, "mean_difference": -0.112, "mean_absolute_difference_as_percent_of_the_mean_size": 2.8, "mean_absolute_difference_in_changes_between_members_as_percent_of_their_mean_size": 4.1}, "r²SCAN-D4 against ωB97M-V": {"on_each_member's_sign": {"agree": 4, "disagree": 0}, "on_each_pair's_order": {"agree": 4, "disagree": 0, "too_close_to_tell": 2}, "mean_difference": -0.233, "mean_absolute_difference_as_percent_of_the_mean_size": 5.7, "mean_absolute_difference_in_changes_between_members_as_percent_of_their_mean_size": 12.3}, "B2GP-PLYP-D3(BJ) against ωB97M-V": {"on_each_member's_sign": {"agree": 4, "disagree": 0}, "on_each_pair's_order": {"agree": 5, "disagree": 0, "too_close_to_tell": 1}, "mean_difference": -0.075, "mean_absolute_difference_as_percent_of_the_mean_size": 1.8, "mean_absolute_difference_in_changes_between_members_as_percent_of_their_mean_size": 5.5}, "CCSD(T) against ωB97M-V": {"on_each_member's_sign": {"agree": 4, "disagree": 0}, "on_each_pair's_order": {"agree": 5, "disagree": 0, "too_close_to_tell": 1}, "mean_difference": -0.0825, "mean_absolute_difference_as_percent_of_the_mean_size": 2.0, "mean_absolute_difference_in_changes_between_members_as_percent_of_their_mean_size": 4.1}}}, {"quantity": "the threshold at 0 K of dissociative ionisation, in eV", "methods_and_checks": ["A threshold is the least energy that an electron has to bring for the parts at rest, with no barrier or resonance calculated, and a negative one means that the step gives out energy. Single points in PySCF, in a triple-zeta basis with diffuse functions (quadruple zeta for CCSD(T)), on ωB97X-D3(BJ) structures, with a shared spin–orbit shift and, unless the value is vertical, zero-point energy. A member may never have been made. Each ion has the lowest form that any start reached. Other isomers weren't searched for, and may lie lower. The check that follows covers only the members that are marked as within it. On 16 measured thresholds of dissociative ionisation (of halomethanes, three hydrides and three carbonyls), ωB97M-V is off by a mean of 0.25 eV (2.1%), which passes the limit of 3% that was set beforehand, as do its trends."], "members": [{"member": "e⁻ + SiMe4 → SiMe3⁺ + CH3 + 2 e⁻", "ωB97M-V": 10.07, "PBE0-D3(BJ)": 10.03, "r²SCAN-D4": 9.92, "B2GP-PLYP-D3(BJ)": 10.01, "CCSD(T)": 10.19}, {"member": "e⁻ + SiMe3(OMe) → SiMe2(OMe)⁺ + CH3 + 2 e⁻", "ωB97M-V": 9.9, "PBE0-D3(BJ)": 9.86, "r²SCAN-D4": 9.73, "B2GP-PLYP-D3(BJ)": 9.81, "CCSD(T)": 9.97}, {"member": "e⁻ + SiMe2(OMe)2 → SiMe(OMe)2⁺ + CH3 + 2 e⁻", "ωB97M-V": 9.96, "PBE0-D3(BJ)": 9.92, "r²SCAN-D4": 9.8, "B2GP-PLYP-D3(BJ)": 9.84, "CCSD(T)": 10.0}, {"member": "e⁻ + SiMe(OMe)3 → Si(OMe)3⁺ + CH3 + 2 e⁻", "ωB97M-V": 10.19, "PBE0-D3(BJ)": 10.16, "r²SCAN-D4": 10.02, "B2GP-PLYP-D3(BJ)": 10.03, "CCSD(T)": 10.18}], "agreement": {"margin": 0.05, "all methods": {"on_each_member's_sign": {"agree": 4, "disagree": 0}, "on_each_pair's_order": {"agree": 4, "disagree": 0, "too_close_to_tell": 2}}, "PBE0-D3(BJ) against ωB97M-V": {"on_each_member's_sign": {"agree": 4, "disagree": 0}, "on_each_pair's_order": {"agree": 6, "disagree": 0}, "mean_difference": -0.0375, "mean_absolute_difference_as_percent_of_the_mean_size": 0.4, "mean_absolute_difference_in_changes_between_members_as_percent_of_their_mean_size": 3.1}, "r²SCAN-D4 against ωB97M-V": {"on_each_member's_sign": {"agree": 4, "disagree": 0}, "on_each_pair's_order": {"agree": 6, "disagree": 0}, "mean_difference": -0.163, "mean_absolute_difference_as_percent_of_the_mean_size": 1.6, "mean_absolute_difference_in_changes_between_members_as_percent_of_their_mean_size": 7.1}, "B2GP-PLYP-D3(BJ) against ωB97M-V": {"on_each_member's_sign": {"agree": 4, "disagree": 0}, "on_each_pair's_order": {"agree": 4, "disagree": 0, "too_close_to_tell": 2}, "mean_difference": -0.108, "mean_absolute_difference_as_percent_of_the_mean_size": 1.1, "mean_absolute_difference_in_changes_between_members_as_percent_of_their_mean_size": 33.7}, "CCSD(T) against ωB97M-V": {"on_each_member's_sign": {"agree": 4, "disagree": 0}, "on_each_pair's_order": {"agree": 4, "disagree": 0, "too_close_to_tell": 2}, "mean_difference": 0.055, "mean_absolute_difference_as_percent_of_the_mean_size": 0.6, "mean_absolute_difference_in_changes_between_members_as_percent_of_their_mean_size": 42.9}}}, {"quantity": "the threshold at 0 K of dissociative attachment, with the electron on what remains, in eV", "methods_and_checks": ["A threshold is the least energy that an electron has to bring for the parts at rest, with no barrier or resonance calculated, and a negative one means that the step gives out energy. Single points in PySCF, in a triple-zeta basis with diffuse functions (quadruple zeta for CCSD(T)), on ωB97X-D3(BJ) structures, with a shared spin–orbit shift and, unless the value is vertical, zero-point energy. A member may never have been made. Each ion has the lowest form that any start reached. Other isomers weren't searched for, and may lie lower. Thresholds of attachment aren't checked against measurements."], "members": [{"member": "e⁻ + SiMe4 → SiMe3⁻ + CH3", "ωB97M-V": 3.1, "PBE0-D3(BJ)": 3.07, "r²SCAN-D4": 2.94, "B2GP-PLYP-D3(BJ)": 3.08, "CCSD(T)": 3.02}, {"member": "e⁻ + SiMe3(OMe) → SiMe2(OMe)⁻ + CH3", "ωB97M-V": 3.03, "PBE0-D3(BJ)": 3.0, "r²SCAN-D4": 2.87, "B2GP-PLYP-D3(BJ)": 3.03, "CCSD(T)": 2.98}, {"member": "e⁻ + SiMe2(OMe)2 → SiMe(OMe)2⁻ + CH3", "ωB97M-V": 2.92, "PBE0-D3(BJ)": 2.91, "r²SCAN-D4": 2.79, "B2GP-PLYP-D3(BJ)": 2.95, "CCSD(T)": 2.91}, {"member": "e⁻ + SiMe(OMe)3 → Si(OMe)3⁻ + CH3", "ωB97M-V": 2.7, "PBE0-D3(BJ)": 2.69, "r²SCAN-D4": 2.58, "B2GP-PLYP-D3(BJ)": 2.76, "CCSD(T)": 2.72}], "agreement": {"margin": 0.05, "all methods": {"on_each_member's_sign": {"agree": 4, "disagree": 0}, "on_each_pair's_order": {"agree": 5, "disagree": 0, "too_close_to_tell": 1}}, "PBE0-D3(BJ) against ωB97M-V": {"on_each_member's_sign": {"agree": 4, "disagree": 0}, "on_each_pair's_order": {"agree": 6, "disagree": 0}, "mean_difference": -0.02, "mean_absolute_difference_as_percent_of_the_mean_size": 0.7, "mean_absolute_difference_in_changes_between_members_as_percent_of_their_mean_size": 6.1}, "r²SCAN-D4 against ωB97M-V": {"on_each_member's_sign": {"agree": 4, "disagree": 0}, "on_each_pair's_order": {"agree": 6, "disagree": 0}, "mean_difference": -0.142, "mean_absolute_difference_as_percent_of_the_mean_size": 4.9, "mean_absolute_difference_in_changes_between_members_as_percent_of_their_mean_size": 11.5}, "B2GP-PLYP-D3(BJ) against ωB97M-V": {"on_each_member's_sign": {"agree": 4, "disagree": 0}, "on_each_pair's_order": {"agree": 5, "disagree": 0, "too_close_to_tell": 1}, "mean_difference": 0.0175, "mean_absolute_difference_as_percent_of_the_mean_size": 0.9, "mean_absolute_difference_in_changes_between_members_as_percent_of_their_mean_size": 20.6}, "CCSD(T) against ωB97M-V": {"on_each_member's_sign": {"agree": 4, "disagree": 0}, "on_each_pair's_order": {"agree": 5, "disagree": 0, "too_close_to_tell": 1}, "mean_difference": -0.03, "mean_absolute_difference_as_percent_of_the_mean_size": 1.4, "mean_absolute_difference_in_changes_between_members_as_percent_of_their_mean_size": 26.0}}}]}